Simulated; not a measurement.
{"material": "amorphous Sb₂₆Ge₁₂Te₆₂", "family": "selector and phase-change alloys", "design": {"base": "Te", "second": "Ge", "second_percent": 12, "third": "Sb", "third_percent": 26, "fourth": null, "fourth_percent": 0}, "nominal_atomic_percent": {"Ge": 12.0, "Sb": 26.0, "Te": 62.0}, "method": "One cell of this glass, which learned potentials quenched from the melt and DFT then relaxed. One cell's values scatter about the glass's. The melts were cooled under a load, which was chosen to bring six trial glasses near their measured densities. So fast a quench leaves more disorder than a real glass has, and the composition may really crystallise or unmix. The cells were relaxed in r²SCAN+rVV10 at one k-point, without spin, first by VASP and then more tightly by our DFT code, which moved this cell's atoms by up to 0.21 Å. The density, the neighbours, the spectrum and HSE06's levels are our DFT code's, of the cells as it left them. The moduli, the formation energy and any dielectric constant are VASP's, of the cells as VASP had left them. A cell counts as relaxed if no force is over 0.15 eV/Å. A learned potential proposes how the ions follow a strain or a field, and directions in which it slides are pinned. That can leave one cell's modulus a fifth too high. The moduli are Voigt's averages, an upper bound. Neighbours are counted within 0.4 Å of the sum of their covalent radii but not across four-membered rings, and their means are over the atoms. The mean bond length averages each kind of bond's median. The formation energy is from the elements' crystals and molecules, whose runs had their own cutoff and k-meshes, with no correction. The electrons' responses are plain r²SCAN's. The spectrum is our DFT code's, of independent electrons on a 2×2×2 mesh, with the empty bands raised by HSE06's shift. Tauc's line is fitted where α is 100,000 to 400,000 per cm. The index is at 1550 nm, from that spectrum alone. The index leaves out the defects' absorption, below the Tauc gap or under 0.25 eV in r²SCAN. From that cut up to the foot of the range of Tauc's fit, or to 0.2 eV above the cut if that is higher, ε₂ is capped by a curve of Tauc's form, (1 − cut/E)², which is scaled to meet the spectrum there, so that ε₂ falls to zero with no step. That shape is a choice. The cut, and the share of ε₂ that the cap keeps, are the whole glass's. A nearly gapless cell's index can be a fifth from the others'. In plain r²SCAN this cell's gap is 0.35 eV at Γ, but 0.22 eV on the spectrum's mesh, so a gap at Γ overstates its band gap.", "check_against_measurements": {"summary": "Against measurements on chalcogenide films and glasses, this method's mean error, and its root-mean-square error in a change, were: density 3% low and 4% (32 cases, and 1 with no value); Young's modulus 14% low and 20% (32 cases); index 7% high and 11% (18 cases); dielectric constant κ 4% high and 24% (8 cases, and 2 with no value); Tauc gap 22% low and 29% (27 cases). Over amorphous materials of all sorts, they were 1% high and 2% for 50 bond lengths, and 1% high and 13% for 53 coordination numbers. Between like materials the Tauc gap did no better than predicting no change. There were too few cases to judge dielectric constant κ. No formation energy or thermal conductivity was compared. The check didn't have the cap on the spectrum, or our DFT code's relaxation, spectra and levels, so the errors with those are untested.", "properties": {"density": {"bar": "met", "least_change_taken_as_resolved": "10%"}, "Young's modulus": {"bar": "missed, with an error in a change of 20%, against a bar of 13% and 44% for predicting no change", "least_change_taken_as_resolved": "22%"}, "refractive index": {"bar": "missed, with an error in a change of 11%, against a bar of 3.5% and 22% for predicting no change", "least_change_taken_as_resolved": "13%"}, "mean bond length": {"bar": "missed, with an error in a change of 2.7% among films, against a bar of 2% and 22% for predicting no change", "least_change_taken_as_resolved": "4%"}, "mean coordination number": {"bar": "missed, with an error in a change of 13% (15% among films), against a bar of 10% and 69% for predicting no change", "least_change_taken_as_resolved": "17%"}}, "failed": {"Tauc gap, between like materials": "an error in a change of 29%, against a bar of 9% and 24% for predicting no change"}}, "atoms_in_the_cell": {"Ge": 12, "Sb": 26, "Te": 62}, "density_g_per_cm3": 5.703, "youngs_modulus_gpa": null, "mean_coordination": 2.68, "mean_bond_length_angstrom": 2.825, "formation_energy_ev_per_atom": 0.027, "refractive_index": 4.701, "tauc_gap_ev": 0.689, "bulk_modulus_gpa": null, "shear_modulus_gpa": null, "hse06_gap_between_levels_at_gamma_ev": 0.469, "failures": ["It gave no response to a field. As VASP had left it, its ε∞ was very uneven or far too large, as a level in the gap can make it, and is left out."], "structure_from_the_learned_potential": {"cubic_cell_side_angstrom": 14.91, "positions_angstrom": {"Ge": [[8.55, 8.217, 14.432], [3.962, 12.958, 0.234], [5.113, 3.948, 11.702], [7.564, 12.217, 10.094], [10.534, 3.47, 7.345], [1.515, 7.088, 13.124], [7.344, 4.018, 2.837], [0.144, 13.047, 13.985], [2.768, 10.26, 11.461], [14.478, 1.953, 13.347], [0.481, 11.891, 2.412], [8.005, 14.833, 2.217]], "Sb": [[11.355, 7.417, 7.067], [7.314, 1.845, 9.056], [4.841, 8.977, 2.258], [14.353, 4.39, 6.115], [2.321, 5.143, 9.42], [8.913, 14.146, 6.306], [10.125, 4.931, 13.49], [3.439, 1.041, 9.973], [6.314, 5.813, 7.808], [8.331, 10.853, 13.884], [9.872, 1.762, 14.644], [0.19, 13.444, 10.169], [3.841, 1.591, 2.175], [13.181, 2.262, 10.159], [13.962, 1.102, 2.448], [3.928, 4.289, 5.283], [1.635, 7.167, 3.612], [8.872, 8.31, 3.404], [2.921, 12.708, 5.733], [13.047, 11.212, 5.324], [13.554, 6.048, 14.898], [13.124, 14.877, 6.641], [11.289, 4.98, 3.515], [7.096, 3.43, 0.17], [10.898, 12.514, 10.913], [11.956, 10.339, 0.715]], "Te": [[6.333, 8.943, 4.672], [4.709, 4.598, 14.273], [13.28, 6.658, 4.683], [3.95, 5.662, 2.827], [10.808, 7.495, 0.743], [12.554, 2.615, 0.34], [2.466, 3.241, 11.556], [1.334, 4.985, 14.663], [12.568, 5.623, 12.271], [13.046, 4.95, 8.583], [8.368, 2.059, 6.217], [0.207, 13.75, 4.783], [0.202, 10.846, 11.612], [9.347, 2.179, 2.773], [13.192, 8.966, 8.659], [4.868, 2.981, 8.162], [7.621, 8.385, 8.09], [9.556, 11.438, 8.666], [13.13, 14.756, 12.186], [5.951, 13.621, 8.589], [0.989, 0.561, 0.351], [3.734, 8.43, 13.107], [8.538, 13.855, 11.847], [5.964, 11.323, 1.059], [9.911, 2.645, 11.804], [2.277, 14.288, 12.194], [9.822, 7.607, 9.511], [2.03, 2.144, 4.712], [8.292, 4.506, 9.448], [7.071, 7.132, 1.352], [12.978, 12.521, 8.145], [13.807, 9.689, 2.875], [10.866, 10.19, 12.537], [3.25, 9.623, 8.965], [5.911, 11.62, 6.569], [3.527, 13.799, 2.816], [2.612, 9.815, 4.08], [9.79, 13.928, 0.454], [6.155, 0.727, 0.383], [4.629, 6.738, 9.943], [7.086, 13.258, 4.329], [0.434, 1.328, 8.551], [10.514, 9.768, 5.653], [0.366, 3.668, 2.797], [8.14, 6.63, 12.41], [14.904, 9.391, 6.561], [12.108, 2.738, 5.088], [3.751, 0.362, 6.531], [1.933, 11.188, 0.195], [0.552, 6.916, 10.718], [9.512, 11.03, 1.952], [4.381, 12.274, 12.025], [2.471, 12.33, 8.558], [1.951, 6.357, 6.315], [14.679, 8.564, 14.381], [5.82, 2.176, 4.099], [9.151, 5.807, 5.176], [13.18, 13.058, 1.159], [11.168, 13.907, 4.63], [6.607, 10.168, 11.481], [5.788, 1.244, 11.703], [11.001, 1.141, 8.706]]}}, "structure_relaxed_by_dft": {"cubic_cell_side_angstrom": 15.153, "positions_angstrom": {"Ge": [[8.709, 8.303, 14.604], [3.994, 13.141, 0.383], [5.255, 3.994, 12.137], [7.544, 12.427, 10.221], [10.621, 3.499, 7.408], [1.469, 7.463, 13.254], [7.693, 4.033, 2.922], [0.165, 13.357, 14.201], [2.896, 10.552, 11.526], [14.855, 1.86, 13.406], [0.019, 12.2, 2.314], [8.144, 15.015, 2.262]], "Sb": [[11.451, 7.571, 7.174], [7.32, 1.847, 9.269], [4.947, 9.037, 2.409], [14.657, 4.391, 6.238], [2.497, 5.285, 9.657], [9.064, 14.436, 6.736], [10.292, 4.891, 13.569], [3.486, 1.181, 10.244], [6.374, 5.857, 8.126], [8.369, 10.982, 14.131], [10.055, 1.746, 14.917], [0.393, 13.828, 10.361], [3.997, 1.655, 2.178], [13.542, 2.593, 10.217], [14.203, 1.385, 2.293], [3.986, 4.23, 5.409], [1.784, 7.197, 3.768], [9.061, 8.481, 3.309], [3.04, 12.867, 5.555], [13.152, 11.412, 5.459], [13.773, 6.285, 15.005], [13.254, 0.001, 6.872], [11.459, 5.124, 3.787], [7.264, 3.566, 0.24], [10.975, 12.707, 10.976], [12.044, 10.558, 0.714]], "Te": [[6.59, 9.103, 4.705], [4.704, 4.409, 14.739], [13.588, 6.727, 4.944], [4.114, 5.733, 3.032], [11.011, 7.704, 0.624], [12.849, 2.623, 0.084], [2.566, 3.392, 11.824], [1.383, 5.458, 14.899], [12.74, 5.678, 12.413], [13.334, 5.035, 8.723], [8.474, 2.1, 6.364], [0.382, 13.627, 4.504], [0.349, 11.173, 11.718], [9.62, 2.084, 2.775], [13.415, 8.992, 8.756], [4.856, 2.961, 8.354], [7.774, 8.365, 8.271], [9.53, 11.594, 8.78], [13.508, 14.917, 12.194], [5.743, 13.661, 8.742], [1.041, 0.605, 0.361], [3.649, 8.844, 13.384], [8.672, 14.136, 11.824], [5.96, 11.376, 1.151], [10.04, 2.593, 11.955], [2.315, 14.552, 12.513], [10.02, 7.645, 9.646], [2.088, 2.108, 4.745], [8.355, 4.474, 9.65], [7.282, 7.208, 1.324], [13.3, 12.741, 8.275], [13.979, 9.912, 2.927], [10.902, 10.48, 12.774], [3.481, 9.764, 9.026], [6.066, 11.745, 6.732], [4.134, 14.084, 2.929], [2.722, 9.843, 4.153], [9.877, 14.157, 0.33], [6.345, 0.853, 0.416], [4.777, 6.817, 10.277], [7.36, 13.382, 4.749], [0.507, 1.515, 8.697], [10.694, 9.885, 5.718], [0.396, 3.822, 2.869], [8.301, 6.67, 12.587], [14.999, 9.449, 6.603], [12.303, 2.84, 5.223], [3.521, 0.256, 6.658], [1.84, 11.473, 0.539], [0.642, 7.034, 10.831], [9.616, 11.167, 2.027], [4.459, 12.527, 12.304], [1.837, 11.799, 8.093], [2.019, 6.365, 6.475], [14.563, 8.835, 14.13], [5.978, 2.276, 4.097], [9.381, 5.956, 5.457], [13.185, 13.424, 1.134], [11.248, 14.165, 4.999], [6.618, 10.425, 11.695], [5.854, 1.257, 11.921], [11.429, 1.167, 8.802]]}}, "structure_as_vasp_had_left_it": {"cubic_cell_side_angstrom": 15.152, "positions_angstrom": {"Ge": [[8.702, 8.31, 14.63], [4.029, 13.184, 0.391], [5.254, 4.006, 12.137], [7.573, 12.419, 10.223], [10.633, 3.475, 7.42], [1.469, 7.46, 13.233], [7.706, 4.027, 2.982], [0.193, 13.382, 14.182], [2.923, 10.547, 11.52], [14.823, 1.891, 13.378], [0.027, 12.217, 2.31], [8.109, 15.039, 2.269]], "Sb": [[11.385, 7.497, 7.128], [7.32, 1.825, 9.28], [4.948, 9.035, 2.425], [14.637, 4.398, 6.198], [2.494, 5.276, 9.639], [9.055, 14.395, 6.75], [10.314, 4.917, 13.581], [3.484, 1.175, 10.237], [6.39, 5.835, 8.107], [8.362, 11.001, 14.186], [10.018, 1.761, 14.924], [0.407, 13.832, 10.346], [3.996, 1.708, 2.183], [13.544, 2.58, 10.224], [14.208, 1.389, 2.279], [3.946, 4.257, 5.438], [1.755, 7.226, 3.773], [9.069, 8.473, 3.322], [3.054, 12.839, 5.624], [13.182, 11.376, 5.46], [13.768, 6.292, 15.0], [13.255, 15.118, 6.871], [11.475, 5.038, 3.696], [7.264, 3.687, 0.262], [11.005, 12.704, 10.991], [12.057, 10.576, 0.688]], "Te": [[6.584, 9.075, 4.734], [4.674, 4.446, 14.74], [13.51, 6.723, 4.901], [4.089, 5.756, 3.048], [11.014, 7.71, 0.65], [12.818, 2.632, 0.084], [2.561, 3.388, 11.825], [1.376, 5.448, 14.878], [12.748, 5.714, 12.389], [13.316, 5.019, 8.71], [8.475, 2.07, 6.382], [0.364, 13.6, 4.541], [0.371, 11.173, 11.717], [9.624, 2.084, 2.809], [13.347, 8.908, 8.688], [4.863, 2.968, 8.348], [7.781, 8.353, 8.285], [9.567, 11.569, 8.791], [13.503, 14.917, 12.188], [5.782, 13.665, 8.739], [1.055, 0.658, 0.327], [3.667, 8.818, 13.367], [8.692, 14.148, 11.817], [5.98, 11.408, 1.22], [10.055, 2.594, 11.984], [2.345, 14.556, 12.51], [10.02, 7.604, 9.665], [2.065, 2.117, 4.741], [8.366, 4.458, 9.657], [7.267, 7.176, 1.327], [13.315, 12.719, 8.303], [13.984, 9.924, 2.918], [10.897, 10.478, 12.799], [3.501, 9.738, 9.026], [6.063, 11.719, 6.736], [4.093, 14.138, 2.933], [2.712, 9.874, 4.134], [9.87, 14.165, 0.358], [6.365, 0.941, 0.403], [4.782, 6.816, 10.253], [7.351, 13.361, 4.744], [0.517, 1.508, 8.695], [10.675, 9.847, 5.692], [0.38, 3.848, 2.866], [8.312, 6.693, 12.588], [14.99, 9.382, 6.567], [12.312, 2.799, 5.216], [3.509, 0.274, 6.664], [1.867, 11.511, 0.534], [0.631, 7.04, 10.804], [9.628, 11.187, 2.017], [4.494, 12.514, 12.311], [1.885, 11.836, 8.135], [2.002, 6.388, 6.49], [14.587, 8.849, 14.151], [5.971, 2.287, 4.148], [9.299, 5.866, 5.279], [13.199, 13.444, 1.112], [11.242, 14.138, 5.004], [6.637, 10.422, 11.701], [5.855, 1.268, 11.934], [11.426, 1.149, 8.809]]}}, "notes_on_the_results": {"why_null": "Values of youngs_modulus_gpa, bulk_modulus_gpa and shear_modulus_gpa that aren't known to be sound are left out."}, "run_times": ["melt and quench on a learned NEP in LAMMPS, and an anneal on PET-MAD-S 1.6, 6 runs (100 atoms): 1,099 to 1,368 s each on 4 vCPUs (AMD EPYC).", "r²SCAN+rVV10 relaxation in our DFT code, 6 runs (100 atoms): 135 to 514 s each on 8 vCPUs (AMD EPYC).", "r²SCAN optical spectrum and HSE06 levels in our DFT code, 6 runs (100 atoms): 131 to 246 s each on 16 vCPUs (AMD EPYC, Intel Xeon)."]}